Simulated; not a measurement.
{"formula": "Cu2ScTe3", "space_group": "P2_1/m", "property": "Bader charges", "method": {"name": "r²SCAN+rVV10, with Bader's analysis of the density", "program": "our DFT code", "known_error": "In our tests on over 100 crystals, our DFT code's and VASP's mean charges of an element differed by 0.01 e in the median, and by about 0.3 e at most, in perchlorates, where our DFT code's match a calculation with all the electrons."}, "notes": ["Sites are numbered by element in the order of the structure's list, and are given only where an element's atoms differ by 0.05 e or more.", "A Bader charge is not an oxidation state: in a salt it's usually smaller, and in an alloy it also counts how the atoms share the space.", "Our own script averages the atoms' charges, and gives any maximum of the density on a bond between two like atoms of a non-metal or metalloid to those atoms.", "Electrons between the atoms, as in an electride, count as an atom's unless the density has a maximum there.", "The values leave out spin–orbit coupling."], "structure": {"cell": {"a": 7.519, "b": 3.97, "c": 10.538, "beta": 104.38}, "sites": [["Cu", "2e", 0.0463, 0.25, 0.4221], ["Cu", "2e", 0.5829, 0.25, 0.0821], ["Sc", "2e", 0.2111, 0.25, 0.702], ["Te", "2e", 0.5846, 0.25, 0.8366], ["Te", "2e", 0.7336, 0.25, 0.5011], ["Te", "2e", 0.945, 0.25, 0.1656]], "relaxed_in": "r²SCAN+rVV10", "starting_structure": "a calculated one from the Alexandria database"}, "values": {"mean_charges_e": {"Cu": 0.04, "Sc": 1.61, "Te": -0.56}, "charges_of_unlike_sites_e": {"Cu1": -0.05, "Cu2": 0.13, "Te1": -0.47, "Te2": -0.57, "Te3": -0.66}, "mean_basin_volumes_Å3": {"Cu": 14.6, "Sc": 11.4, "Te": 37.2}}, "ground_state": {"method": "r²SCAN+rVV10", "program": "our DFT code", "energy_above_hull_meV_per_atom": 32, "magnetic_order": "none"}, "notes_on_the_results": {"notes": ["The remaining notes are on the crystal's structure and ground state.", "Another structure of this formula, one from Alexandria in space group C2/m, lies 23 meV per atom below the crystal."]}, "run_times": {"this_property": ["Our DFT code, r²SCAN+rVV10 single point with Bader charges (12 atoms, 320 k-points): 48 s on 16 vCPUs (Intel Xeon)."]}}